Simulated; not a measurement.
{"formula": "SrNi2GeN", "space_group": "Cmcm", "property": "electric field gradients and quadrupole couplings", "method": {"name": "r²SCAN", "program": "our DFT code", "known_error": "In our tests on 74 crystals, none a known magnet or with a U, 83 quadrupole couplings lay typically 10% from the measured ones, but small ones can be far off, and in four salts with nearly degenerate d orbitals Fe's Mössbauer splittings were mostly 1.6 to 3 times too large."}, "notes": ["The gradients are for atoms at rest. Vzz is the tensor's principal value of largest size. A coupling is the size of eQVzz/h, for the isotope's tabulated quadrupole moment Q (Stone, IAEA, INDC(NDS)-0833, 2021).", "The gradient at Ni is less sure than the known error says. In our repeats of gradients over 0.3 × 10²¹ V/m² that passed our other checks, our DFT code's and VASP's sizes differed by over a quarter at 17 of 48 sites of Ni and 12 of 44 of Ir, against 4% of all others.", "The gradients are those of the magnetic state, whose order, uneven filling of the orbitals or slight distortion can give a site a gradient or an asymmetry that the structure's symmetry forbids. Where it makes a site's atoms differ, the largest is given. An NQR line leaves out the hyperfine field of that order, which would split it.", "The remaining notes are on the crystal's structure and ground state.", "r²SCAN can give a metal moments that are too large, or that the real one lacks, and can choose the wrong order."], "caution": "Some of these results are doubtful; see the notes after them.", "values": {"sites": {"Sr": {"Vzz_1e21_V_per_m2": -5.67, "asymmetry": 0.84, "isotope": "87Sr", "quadrupole_coupling_size_MHz": 41.8, "highest_NQR_line_MHz": 6.55}, "Ni": {"Vzz_1e21_V_per_m2": 1.67, "asymmetry": 0.47, "isotope": "61Ni", "quadrupole_coupling_size_MHz": 6.55, "highest_NQR_line_MHz": 3.39}, "Ge": {"Vzz_1e21_V_per_m2": 5.77, "asymmetry": 0.01, "isotope": "73Ge", "quadrupole_coupling_size_MHz": 27.3, "highest_NQR_line_MHz": 4.56}, "N": {"Vzz_1e21_V_per_m2": -1.16, "asymmetry": 0.34, "Vzz_axis": "along a", "isotope": "14N", "quadrupole_coupling_size_MHz": 0.571, "highest_NQR_line_MHz": 0.476}}}, "structure": {"cell": {"a": 3.849, "b": 11.126, "c": 6.846}, "sites": [["Sr", "4c", 0, 0.4535, 0.25], ["Ni", "8f", 0, 0.1585, 0.0582], ["Ge", "4c", 0, 0.7299, 0.25], ["N", "4a", 0, 0, 0]], "relaxed_in": "r²SCAN", "starting_structure": "a calculated one from the Alexandria database"}, "ground_state": {"method": "r²SCAN", "program": "our DFT code", "energy_above_hull_meV_per_atom": 101, "magnetic_order": "ferromagnetic", "kind_of_order_is_decided_in_this_method": false}, "notes_on_the_results": {"notes": ["By Löwdin's projections, N's p orbital along the axis of Vzz holds 1.43 electrons, and the two across it 1.37 each on average. These counts move charge from anions to cations, so they compare only between sites with like neighbours, and to about 0.03 electron. In our tests an imbalance of under 0.2 electron followed the gradient poorly.", "At Sr, Ni and Ge, a coarser mesh of k-points may change the gradient by up to a quarter, or by 0.04 × 10²¹ V/m² where it is small.", "Where the asymmetry is near 1, Vzz's sign and axis say little.", "The remaining notes are on the crystal's structure and ground state.", "The magnetic order is undecided, since the lowest states are too close to rank with confidence."]}, "run_times": {"this_property": ["Our DFT code, r²SCAN single point with electric field gradients, 2 runs (10 atoms, spin-polarised): 87 s (1,344 k-points) and 2.1 min (2,700 k-points) on 16 vCPUs (Intel Xeon).", "Our DFT code, r²SCAN single point (10 atoms, 800 k-points, spin-polarised): 93 s on 16 vCPUs (Intel Xeon).", "Together these used 82 vCPU-minutes."]}}